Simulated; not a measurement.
{"subject": "Diffusion of Br along the Σ5 (210)[001] symmetric tilt boundary of Cu (fcc)", "series": ["Solutes and the host's own atoms diffusing along the Σ5 (210)[001] symmetric tilt boundary of Cu (fcc), in which the moving element changes", "Diffusion of Br along grain boundaries of Cu (fcc), in which the boundary changes", "Diffusion of Br along the Σ5 (210)[001] symmetric tilt boundary of metals, in which the host changes"], "method": "Plane-wave PAW r²SCAN, at a cutoff of 450 eV, with no spin–orbit coupling, zero-point energy, tunnelling or entropy. The periodic cell has 180 sites and one defect, 8.8 Å from its images. Its size is fixed, as are the atoms at its second boundary, 12.3 Å away. The perfect crystal's cell has 108 sites, and meshes that are about as dense. A learned potential proposed the defect's forms and the hops between them, some of several atoms at once, within about 4.5 Å of the boundary. An optimiser of ours then relaxed on r²SCAN's forces the forms that might be lowest, and the forms and saddles of the lowest routes, aiming at 0.03 eV/Å, on 4 k-points and with a Gaussian smearing of 0.25 eV. Those runs had no spin. It passed by those of the host's hops that the potential, corrected by the case's DFT results, put about 0.3 eV or more under their route's top. Hops in which atoms pass from site to site in a ring round the cell were left out. Each relaxed hop was traced from end to end, in steps that move no atom by more than about 1 Å, so a short one may have no points but its ends and its top. No frequencies were calculated. Each energy is a single point on 27 k-points, with a search for lower electronic states, extrapolated from a smearing of 0.15 eV. There the program solves a few k-points and interpolates to the rest, and the search's trials take a coarser mesh. The other methods are such single points on r²SCAN's deciding structures, on 27 k-points, scaled to their own volume of Cu: PBEsol (360 eV, lengths × 0.9964) and RPBE (360 eV, lengths × 1.0269). Lengths, charges and moments are r²SCAN's. A route is a chain of hops that carries Br on without end, at least partly along the named direction, and its migration barrier is its highest point over that defect's lowest form. A guest and its vacancy or extra atom travel together, within about half the cell's width, so routes on which they part are left out. Each activation energy counts from the lowest state in its own cell, so where the boundary binds the mover it can have a higher one than the crystal and still carry more. An activation energy adds the cost of forming that defect from the lowest state of Br in the same cell, with the host's atoms taken from or given to the perfect crystal.", "known_errors": "In random cases without a gap, a second search, twice as hard and on another potential, changed the easiest direction's value by 0.03 eV on average (2% of the mean value), and by over 0.1 eV in 4 of 32, and the other direction's by 0.02 eV on average (1% of the mean value), and by over 0.1 eV in 3 of 32. In tests, mostly of metals' grain boundaries, a new search in a cell of about twice the area changed the easiest direction's value by 0.15 eV on average (8% of the mean value), and by over 0.1 eV in 7 of 12, and the other direction's by 0.13 eV on average (6% of the mean value), and by over 0.1 eV in 3 of 11. One ordered boundary or interface at 0 K isn't a real one, which is more disordered and has many routes.", "lab_check": "This sort missed its lab check, of activation energies in metals. Differences between guests in one metal were off by 0.41 eV, or 148% of their measured size. Differences between metals' self-diffusion were off by 0.50 eV, or 54% of their measured size. Most guests' measurements are of the triple product, which includes segregation, and were compared with the route's top over the guest in the perfect crystal. The median of three of our higher-energy boundaries stood for a polycrystal. Each was taken in its easiest direction, though a real polycrystal needs the harder ones too.", "clean_boundary": {"method": "r²SCAN", "crystal": "fcc", "sigma": 5, "disorientation_deg": 36.87, "energy_J_m2": 0.999, "excess_volume_A": 0.35, "work_of_separation_J_m2": 2.86, "roomiest_hole_radius_A": 2.02, "roomiest_hole_radius_in_the_bulk_A": 1.79, "repeat_in_coincidence_cells": 1, "found_by": "A search of 1,082 trials on interatomic potentials, ranked by the learned PET-MAD, varied the grains' slide, the boundary's number of atoms and its repeat, at the crystal's composition. r²SCAN relaxed the lowest candidates, and this is the lowest of those that ended soundly, or the simplest that ties with it."}, "doubts": ["Some of these results are doubtful; see the notes after them."], "in_the_perfect_crystal": [{"defect": "Br on a site", "searched": {"PET-MAD": {"starts": 5, "forms": 1}, "r²SCAN": {"forms": 1}}, "forms": [{"form": "A", "Br": {"neighbours_A": {"Cu": [2.64, 2.64, 2.64, 2.64, 2.64, 2.64, 2.64, 2.64, 2.64, 2.64, 2.64, 2.64]}, "next_atom_beyond_those_A": 3.6, "Voronoi_volume_A3": 13.0, "from_the_nearest_Cu_site_A": 0.0, "Bader_charge_e": -0.46}, "over_the_lowest_form_eV": {"r²SCAN": 0.0}}], "lowest_form_over_the_lowest_state_of_Br_here_eV": {"r²SCAN": 0.0, "PBEsol": 0.0, "RPBE": 0.0}}, {"defect": "Br in place of Cu, with one Cu vacancy", "searched": {"PET-MAD": {"starts": 20, "forms": 5, "paths": 9}, "r²SCAN": {"forms": 2, "paths": 2, "further_tops_looked_at": 1}}, "forms": [{"form": "A", "Br": {"neighbours_A": {"Cu": [2.43, 2.43, 2.43, 2.44, 2.69, 2.7]}, "next_atom_beyond_those_A": 3.02, "Voronoi_volume_A3": 15.3, "from_the_nearest_Cu_site_A": 0.75, "Bader_charge_e": -0.44}, "emptiest_Cu_site_before_it_was_emptied": {"neighbours_A": {"Cu": [2.53, 2.53, 2.53, 2.53, 2.53, 2.53, 2.53, 2.53, 2.53, 2.53, 2.53, 2.53]}, "next_atom_beyond_those_A": 3.58, "Voronoi_volume_A3": 11.4}, "nearest_atom_to_that_site_now_A": 1.78, "Br_to_that_A": 1.78, "over_the_lowest_form_eV": {"r²SCAN": 0.0}}, {"form": "B", "Br": {"neighbours_A": {"Cu": [2.63, 2.63, 2.63, 2.63, 2.63, 2.63, 2.63, 2.64, 2.64, 2.64, 2.66, 2.66]}, "next_atom_beyond_those_A": 3.58, "Voronoi_volume_A3": 13.0, "from_the_nearest_Cu_site_A": 0.01, "Bader_charge_e": -0.46}, "emptiest_Cu_site_before_it_was_emptied": {"neighbours_A": {"Cu": [2.53, 2.53, 2.53, 2.53, 2.53, 2.53, 2.53, 2.53, 2.53, 2.53, 2.53, 2.53]}, "next_atom_beyond_those_A": 3.58, "Voronoi_volume_A3": 11.4}, "nearest_atom_to_that_site_now_A": 2.41, "Br_to_that_A": 4.37, "over_the_lowest_form_eV": {"r²SCAN": 0.77}}], "lowest_form_over_the_lowest_state_of_Br_here_eV": {"r²SCAN": 0.37, "PBEsol": 0.56, "RPBE": 0.32}, "main_hops": [{"hop": 1, "between_forms": ["A", "A"], "atoms_that_move_A": [["Br", 1.03]], "Br_at_the_top": {"neighbours_A": {"Cu": [2.4, 2.4, 2.4, 2.41]}, "next_atom_beyond_those_A": 2.84, "Voronoi_volume_A3": 15.7, "Bader_charge_e": -0.44}, "top_over_its_two_ends_eV": {"r²SCAN": [0.02, 0.02]}, "top_over_the_lowest_form_eV": {"r²SCAN": 0.02}}, {"hop": 2, "between_forms": ["A", "B"], "atoms_that_move_A": [["Cu", 2.42]], "Cu_at_the_top": {"neighbours_A": {"Cu": [2.32, 2.34, 2.36, 2.38]}, "next_atom_beyond_those_A": 2.63, "Voronoi_volume_A3": 14.4, "Bader_charge_e": 0.08}, "top_over_its_two_ends_eV": {"r²SCAN": [1.07, 0.3]}, "top_over_the_lowest_form_eV": {"r²SCAN": 1.07}}], "lowest_route_in_any_direction": {"hops_in_a_repeat": 7, "repeat_A": 2.53, "highest_hop": 2, "migration_barrier_eV": {"r²SCAN": 1.07, "PBEsol": 1.03, "RPBE": 0.93}}}, {"defect": "Br as an interstitial, or on a site beside an interstitial Cu atom", "not_calculated": "The learned potential put this defect's forms, and any routes that it found, over 1 eV above another's."}], "at_the_boundary": [{"defect": "Br on a site", "searched": {"PET-MAD": {"starts": 22, "forms": 6}, "r²SCAN": {"forms": 2}}, "forms": [{"form": "A", "Br": {"height_A": 1.01, "neighbours_A": {"Cu": [2.3, 2.54, 2.54, 2.59, 2.63, 2.64, 2.68, 2.8, 2.9, 2.92]}, "next_atom_beyond_those_A": 3.44, "Voronoi_volume_A3": 14.3, "from_the_nearest_Cu_site_A": 0.16, "Bader_charge_e": -0.48}, "over_the_lowest_form_eV": {"r²SCAN": 0.0}}, {"form": "B", "Br": {"height_A": 0.0, "neighbours_A": {"Cu": [2.58, 2.58, 2.67, 2.67, 2.69, 2.69, 2.85, 2.85, 2.87, 2.88, 2.88, 2.88]}, "next_atom_beyond_those_A": 3.62, "Voronoi_volume_A3": 15.2, "from_the_nearest_Cu_site_A": 0.31, "Bader_charge_e": -0.44}, "over_the_lowest_form_eV": {"r²SCAN": 0.1}}]}, {"defect": "Br in place of Cu, with one Cu vacancy", "searched": {"PET-MAD": {"starts": 219, "forms": 147, "paths": 360}, "r²SCAN": {"forms": 20, "paths": 20, "further_tops_looked_at": 7}}, "forms": [{"form": "A", "Br": {"height_A": 0.0, "neighbours_A": {"Cu": [2.61, 2.7, 2.72, 2.81, 2.81, 2.83, 2.83]}, "next_atom_beyond_those_A": 3.13, "Voronoi_volume_A3": 17.3, "from_the_nearest_Cu_site_A": 1.14, "Bader_charge_e": -0.47}, "emptiest_Cu_site_before_it_was_emptied": {"height_A": 1.13, "neighbours_A": {"Cu": [2.27, 2.4, 2.44, 2.44, 2.45, 2.45, 2.47, 2.62, 2.62, 2.7]}, "next_atom_beyond_those_A": 3.44, "Voronoi_volume_A3": 11.8}, "nearest_atom_to_that_site_now_A": 1.15, "Br_to_that_A": 1.15, "over_the_lowest_form_eV": {"r²SCAN": 0.0}}, {"form": "B", "Br": {"height_A": 1.08, "neighbours_A": {"Cu": [2.45, 2.52, 2.54, 2.55, 2.79, 2.91, 2.93, 2.94, 3.02]}, "next_atom_beyond_those_A": 3.19, "Voronoi_volume_A3": 16.4, "from_the_nearest_Cu_site_A": 1.23, "Bader_charge_e": -0.45}, "emptiest_Cu_site_before_it_was_emptied": {"height_A": 1.13, "neighbours_A": {"Cu": [2.27, 2.4, 2.44, 2.44, 2.45, 2.45, 2.47, 2.62, 2.62, 2.7]}, "next_atom_beyond_those_A": 3.44, "Voronoi_volume_A3": 11.8}, "nearest_atom_to_that_site_now_A": 1.31, "Br_to_that_A": 1.31, "over_the_lowest_form_eV": {"r²SCAN": 0.5}}, {"form": "C", "Br": {"height_A": 1.19, "neighbours_A": {"Cu": [2.47, 2.58, 2.58, 2.65, 2.78, 2.93, 2.93, 3.09, 3.09, 3.1, 3.14]}, "next_atom_beyond_those_A": 3.2, "Voronoi_volume_A3": 16.0, "from_the_nearest_Cu_site_A": 0.49, "Bader_charge_e": -0.42}, "emptiest_Cu_site_before_it_was_emptied": {"height_A": 1.67, "neighbours_A": {"Cu": [2.45, 2.45, 2.47, 2.53, 2.53, 2.59, 2.6, 2.6, 2.6, 2.61, 2.61]}, "next_atom_beyond_those_A": 3.34, "Voronoi_volume_A3": 12.5}, "nearest_atom_to_that_site_now_A": 1.35, "Br_to_that_A": 4.4, "host_atoms_well_off_their_sites": 4, "over_the_lowest_form_eV": {"r²SCAN": 1.01}}, {"form": "D", "Br": {"height_A": 1.07, "neighbours_A": {"Cu": [2.32, 2.51, 2.56, 2.58, 2.59, 2.66, 2.7, 2.81, 2.85, 2.96]}, "next_atom_beyond_those_A": 3.4, "Voronoi_volume_A3": 14.2, "from_the_nearest_Cu_site_A": 0.16, "Bader_charge_e": -0.48}, "emptiest_Cu_site_before_it_was_emptied": {"height_A": 1.13, "neighbours_A": {"Cu": [2.27, 2.4, 2.44, 2.44, 2.45, 2.45, 2.47, 2.62, 2.62, 2.7]}, "next_atom_beyond_those_A": 3.44, "Voronoi_volume_A3": 11.8}, "nearest_atom_to_that_site_now_A": 1.65, "Br_to_that_A": 4.24, "over_the_lowest_form_eV": {"r²SCAN": 1.08}}], "lowest_form_over_the_lowest_state_of_Br_here_eV": {"r²SCAN": 0.0, "PBEsol": 0.0, "RPBE": 0.0}, "main_hops": [{"hop": 1, "between_forms": ["one that isn't listed", "one that isn't listed"], "atoms_that_move_A": [["Br", 1.71], ["Cu", 1.6], ["Cu", 1.59]], "Br_at_the_top": {"height_A": 0.0, "neighbours_A": {"Cu": [2.32, 2.37, 2.37, 2.78, 2.79, 2.93, 2.94, 2.99, 2.99]}, "next_atom_beyond_those_A": 3.66, "Voronoi_volume_A3": 15.9, "Bader_charge_e": -0.49}, "top_over_the_lowest_form_eV": {"r²SCAN": 1.19}}, {"hop": 2, "between_forms": ["one that isn't listed", "one that isn't listed"], "atoms_that_move_A": [["Cu", 2.48], ["Cu", 2.44], ["Cu", 2.3], ["Br", 1.75], ["Cu", 1.26]], "Br_at_the_top": {"height_A": 1.11, "neighbours_A": {"Cu": [2.34, 2.47, 2.48, 2.6, 2.61, 2.62, 2.73, 2.83, 2.87]}, "next_atom_beyond_those_A": 3.22, "Voronoi_volume_A3": 14.2, "Bader_charge_e": -0.5}, "top_over_the_lowest_form_eV": {"r²SCAN": 1.2}}, {"hop": 3, "between_forms": ["one that isn't listed", "B"], "atoms_that_move_A": [["Cu", 2.46], ["Cu", 1.89], ["Cu", 1.71], ["Br", 1.33]], "Br_at_the_top": {"height_A": 0.22, "neighbours_A": {"Cu": [2.39, 2.42, 2.47, 2.53, 2.58]}, "next_atom_beyond_those_A": 2.89, "Voronoi_volume_A3": 16.1, "Bader_charge_e": -0.46}, "top_over_the_lowest_form_eV": {"r²SCAN": 1.23}}, {"hop": 4, "between_forms": ["A", "D"], "atoms_that_move_A": [["Cu", 2.47], ["Cu", 2.39], ["Cu", 1.66], ["Br", 1.09]], "Br_at_the_top": {"height_A": 0.94, "neighbours_A": {"Cu": [2.34, 2.52, 2.57, 2.59, 2.63, 2.67, 2.72, 2.73, 2.9, 2.95]}, "next_atom_beyond_those_A": 3.46, "Voronoi_volume_A3": 14.4, "Bader_charge_e": -0.48}, "top_over_its_two_ends_eV": {"r²SCAN": [1.27, 0.2]}, "top_over_the_lowest_form_eV": {"r²SCAN": 1.27}}, {"hop": 5, "between_forms": ["C", "B"], "atoms_that_move_A": [["Cu", 2.46], ["Cu", 2.46], ["Cu", 1.69], ["Br", 1.15], ["Cu", 1.08], ["Cu", 1.06], ["Cu", 0.81]], "Br_at_the_top": {"height_A": 1.2, "neighbours_A": {"Cu": [2.57, 2.63, 2.71, 2.78, 2.82, 2.84, 2.86, 2.87, 2.98, 3.01, 3.07, 3.08, 3.16, 3.2, 3.24]}, "next_atom_beyond_those_A": 3.39, "Voronoi_volume_A3": 15.9, "Bader_charge_e": -0.43}, "top_over_its_two_ends_eV": {"r²SCAN": [0.28, 0.79]}, "top_over_the_lowest_form_eV": {"r²SCAN": 1.29}}], "lowest_route_along_[001]": {"hops_in_a_repeat": 8, "repeat_A": {"[001]": 3.58, "[1-20]": 0.0}, "highest_hop": 4, "migration_barrier_eV": {"r²SCAN": 1.27, "PBEsol": 1.17, "RPBE": 1.09}}, "lowest_route_along_[1-20]": {"hops_in_a_repeat": 6, "repeat_A": {"[001]": 1.79, "[1-20]": 4.0}, "highest_hop": 5, "migration_barrier_eV": {"r²SCAN": 1.29, "PBEsol": 1.17, "RPBE": 1.09}}}, {"defect": "Br as an interstitial, or on a site beside an interstitial Cu atom", "searched": {"PET-MAD": {"starts": 147, "forms": 59, "paths": 751}, "r²SCAN": {"forms": 19, "paths": 12, "further_tops_looked_at": 6}}, "forms": [{"form": "A", "Br": {"height_A": 0.01, "neighbours_A": {"Cu": [2.36, 2.5, 2.5, 2.51, 2.63]}, "next_atom_beyond_those_A": 3.05, "Voronoi_volume_A3": 16.3, "from_the_nearest_Cu_site_A": 1.37, "Bader_charge_e": -0.45}, "Cu_atom_farthest_off_a_site": {"height_A": 0.0, "neighbours_A": {"Cu": [2.28, 2.28, 2.35, 2.36, 2.36, 2.36, 2.37, 2.58, 2.6, 2.87, 2.87]}, "next_atom_beyond_those_A": 3.78, "Voronoi_volume_A3": 10.7, "from_the_nearest_Cu_site_A": 1.99}, "Br_to_that_A": 3.78, "host_atoms_well_off_their_sites": 2, "over_the_lowest_form_eV": {"r²SCAN": 0.0}}, {"form": "B", "Br": {"height_A": 0.01, "neighbours_A": {"Cu": [2.35, 2.47, 2.52, 2.53, 2.59]}, "next_atom_beyond_those_A": 3.05, "Voronoi_volume_A3": 16.2, "from_the_nearest_Cu_site_A": 1.37, "Bader_charge_e": -0.45}, "Cu_atom_farthest_off_a_site": {"height_A": 0.0, "neighbours_A": {"Cu": [2.28, 2.28, 2.34, 2.34, 2.34, 2.34, 2.4, 2.55, 2.64, 2.91, 2.92]}, "next_atom_beyond_those_A": 3.74, "Voronoi_volume_A3": 10.7, "from_the_nearest_Cu_site_A": 2.0}, "Br_to_that_A": 3.74, "host_atoms_well_off_their_sites": 2, "over_the_lowest_form_eV": {"r²SCAN": 0.07}}, {"form": "C", "Br": {"height_A": 0.01, "neighbours_A": {"Cu": [2.51, 2.56, 2.71, 2.87, 2.88, 2.92, 2.92, 3.16, 3.16]}, "next_atom_beyond_those_A": 3.31, "Voronoi_volume_A3": 17.6, "from_the_nearest_Cu_site_A": 1.13, "Bader_charge_e": -0.47}, "Cu_atom_farthest_off_a_site": {"height_A": 0.0, "neighbours_A": {"Cu": [2.28, 2.28, 2.32, 2.32, 2.33, 2.33, 2.42, 2.55, 2.58]}, "next_atom_beyond_those_A": 2.96, "Voronoi_volume_A3": 10.6, "from_the_nearest_Cu_site_A": 1.97}, "Br_to_that_A": 3.43, "host_atoms_well_off_their_sites": 2, "over_the_lowest_form_eV": {"r²SCAN": 0.09}}, {"form": "D", "Br": {"height_A": 1.15, "neighbours_A": {"Cu": [2.4, 2.48, 2.5, 2.55, 2.57, 2.57, 2.82, 2.87, 3.05]}, "next_atom_beyond_those_A": 3.16, "Voronoi_volume_A3": 14.9, "from_the_nearest_Cu_site_A": 0.98, "Bader_charge_e": -0.46}, "Cu_atom_farthest_off_a_site": {"height_A": 0.08, "neighbours_A": {"Cu": [2.28, 2.29, 2.36, 2.39, 2.41, 2.45, 2.57, 2.6], "Br": [2.57]}, "next_atom_beyond_those_A": 2.88, "Voronoi_volume_A3": 11.4, "from_the_nearest_Cu_site_A": 1.95}, "Br_to_that_A": 2.57, "host_atoms_well_off_their_sites": 2, "over_the_lowest_form_eV": {"r²SCAN": 0.38}}, {"form": "E", "Br": {"height_A": 0.92, "neighbours_A": {"Cu": [2.5, 2.51, 2.54, 2.65, 2.79, 2.92, 2.93, 2.97, 3.1, 3.13]}, "next_atom_beyond_those_A": 3.23, "Voronoi_volume_A3": 16.7, "from_the_nearest_Cu_site_A": 1.25, "Bader_charge_e": -0.45}, "Cu_atom_farthest_off_a_site": {"height_A": 0.03, "neighbours_A": {"Cu": [2.27, 2.28, 2.33, 2.35, 2.36, 2.37, 2.39, 2.49, 2.58, 2.8]}, "next_atom_beyond_those_A": 2.97, "Voronoi_volume_A3": 10.5, "from_the_nearest_Cu_site_A": 1.99}, "Br_to_that_A": 4.47, "host_atoms_well_off_their_sites": 2, "over_the_lowest_form_eV": {"r²SCAN": 0.46}}, {"form": "F", "Br": {"height_A": 0.23, "neighbours_A": {"Cu": [2.35, 2.4, 2.44, 2.58, 2.59]}, "next_atom_beyond_those_A": 2.99, "Voronoi_volume_A3": 16.0, "from_the_nearest_Cu_site_A": 1.1, "Bader_charge_e": -0.42}, "Cu_atom_farthest_off_a_site": {"height_A": 0.22, "neighbours_A": {"Cu": [2.33, 2.34, 2.34, 2.38, 2.41, 2.43, 2.53, 2.74], "Br": [2.44]}, "next_atom_beyond_those_A": 3.12, "Voronoi_volume_A3": 11.8, "from_the_nearest_Cu_site_A": 1.82}, "Br_to_that_A": 2.44, "host_atoms_well_off_their_sites": 2, "over_the_lowest_form_eV": {"r²SCAN": 0.58}}, {"form": "G", "Br": {"height_A": 0.33, "neighbours_A": {"Cu": [2.38, 2.47, 2.5, 2.74, 2.86, 3.0]}, "next_atom_beyond_those_A": 3.03, "Voronoi_volume_A3": 16.9, "from_the_nearest_Cu_site_A": 0.62, "Bader_charge_e": -0.43}, "Cu_atom_farthest_off_a_site": {"height_A": 0.01, "neighbours_A": {"Cu": [2.28, 2.28, 2.36, 2.37, 2.37, 2.38, 2.38, 2.5]}, "next_atom_beyond_those_A": 2.96, "Voronoi_volume_A3": 11.3, "from_the_nearest_Cu_site_A": 1.95}, "Br_to_that_A": 3.1, "host_atoms_well_off_their_sites": 2, "over_the_lowest_form_eV": {"r²SCAN": 0.75}}], "main_hops": [{"hop": 1, "between_forms": ["one that isn't listed", "one that isn't listed"], "atoms_that_move_A": [["Cu", 2.21], ["Br", 1.51]], "Br_at_the_top": {"height_A": 0.49, "neighbours_A": {"Cu": [2.34, 2.42, 2.46, 2.58, 2.82, 2.87, 2.96]}, "next_atom_beyond_those_A": 2.99, "Voronoi_volume_A3": 15.9, "Bader_charge_e": -0.44}, "top_over_the_lowest_form_eV": {"r²SCAN": 1.01}}, {"hop": 2, "between_forms": ["D", "G"], "atoms_that_move_A": [["Cu", 2.08], ["Cu", 1.7], ["Br", 1.49]], "Br_at_the_top": {"height_A": 0.5, "neighbours_A": {"Cu": [2.33, 2.43, 2.46, 2.61, 2.82, 2.82]}, "next_atom_beyond_those_A": 2.99, "Voronoi_volume_A3": 16.0, "Bader_charge_e": -0.44}, "top_over_its_two_ends_eV": {"r²SCAN": [0.64, 0.27]}, "top_over_the_lowest_form_eV": {"r²SCAN": 1.02}}, {"hop": 3, "between_forms": ["E", "F"], "atoms_that_move_A": [["Cu", 2.37], ["Cu", 1.85], ["Cu", 1.46], ["Br", 1.23]], "Br_at_the_top": {"height_A": 0.55, "neighbours_A": {"Cu": [2.35, 2.4, 2.42]}, "next_atom_beyond_those_A": 2.81, "Voronoi_volume_A3": 16.2, "Bader_charge_e": -0.45}, "top_over_its_two_ends_eV": {"r²SCAN": [0.57, 0.45]}, "top_over_the_lowest_form_eV": {"r²SCAN": 1.03}}], "lowest_route_along_[001]": {"hops_in_a_repeat": 8, "repeat_A": {"[001]": 3.58, "[1-20]": 0.0}, "highest_hop": 2, "migration_barrier_eV": {"r²SCAN": 1.02, "PBEsol": 1.02, "RPBE": 0.87}}, "lowest_route_along_[1-20]": {"hops_in_a_repeat": 7, "repeat_A": {"[001]": 1.79, "[1-20]": 4.0}, "highest_hop": 3, "migration_barrier_eV": {"r²SCAN": 1.03, "PBEsol": 1.03, "RPBE": 0.87}}}], "result": {"in the perfect crystal": {"carried_in_r²SCAN_by": "Br in place of Cu, with one Cu vacancy", "activation_energy_eV": {"r²SCAN": 1.44, "PBEsol": 1.59, "RPBE": 1.25}}, "along [001]": {"carried_in_r²SCAN_by": "Br in place of Cu, with one Cu vacancy", "activation_energy_eV": {"r²SCAN": 1.27, "PBEsol": 1.17, "RPBE": 1.09}}, "along [1-20]": {"carried_in_r²SCAN_by": "Br in place of Cu, with one Cu vacancy", "activation_energy_eV": {"r²SCAN": 1.29, "PBEsol": 1.17, "RPBE": 1.09}}, "segregation_energy_eV_negative_if_bound": {"r²SCAN": -1.67, "PBEsol": -1.45, "RPBE": -1.44}, "easiest_top_over_the_lowest_state_in_the_perfect_crystal_eV": {"r²SCAN": -0.4, "PBEsol": -0.28, "RPBE": -0.34}, "easiest_direction_less_the_perfect_crystal_eV": {"r²SCAN": -0.17, "PBEsol": -0.42, "RPBE": -0.15}, "agreement": "The methods agree on the sign. In r²SCAN, PBEsol and RPBE the activation energy is lower along the boundary. They span 0.27 eV, or 64% of the largest.", "with_the_segregation_energy_counted": {"about": "That difference plus the segregation energy is the change in the activation energy of the flux of Br, while it's dilute and in equilibrium with the perfect crystal. A strongly bound one soon fills its sites, and then gains less.", "easiest_direction_less_the_perfect_crystal_eV": {"r²SCAN": -1.84, "PBEsol": -1.87, "RPBE": -1.59}, "agreement": "The methods agree on the sign. In r²SCAN, PBEsol and RPBE that flux has a lower activation energy along the boundary. They span 0.28 eV, or 15% of the largest."}, "log10_rates": {"about": "The common logarithm of (kT/h) exp(−E/kT), per second, with that activation energy as E. The prefactor is assumed, and entropies and correlation are left out, so it may be off by a few powers of ten.", "at_100_C": {"easiest direction": {"r²SCAN": -4.3, "PBEsol": -2.9, "RPBE": -1.8, "spread": 2.5}, "perfect crystal": {"r²SCAN": -6.6, "PBEsol": -8.6, "RPBE": -4.0, "spread": 4.6}}, "at_400_C": {"easiest direction": {"r²SCAN": 3.6, "PBEsol": 4.4, "RPBE": 5.0, "spread": 1.4}, "perfect crystal": {"r²SCAN": 2.4, "PBEsol": 1.2, "RPBE": 3.8, "spread": 2.6}}}}, "structures": {"of": "Br in place of Cu, with one Cu vacancy, at the boundary, relaxed in r²SCAN", "cell_A": [[10.727, 0.0, 0.0], [3.5757, 7.9954, 0.0], [0.0, 0.0, 24.6857]], "boundary_at_z_A": 12.34, "symbols": "Cu Cu Cu Cu Cu Cu Cu Cu Cu Cu Cu Cu Cu Cu Cu Cu Cu Cu Cu Cu Cu Cu Cu Cu Cu Cu Cu Cu Cu Cu Cu Cu Cu Cu Cu Cu Cu Cu Cu Cu Cu Cu Cu Cu Cu Cu Cu Cu Cu Cu Cu Cu Cu Cu Cu Cu Cu Cu Cu Cu Cu Cu Cu Cu Cu Cu Cu Cu Cu Cu Cu Cu Cu Cu Cu Cu Cu Cu Cu Cu Cu Cu Cu Cu Cu Cu Cu Cu Cu Cu Cu Cu Cu Cu Cu Cu Cu Cu Cu Cu Cu Cu Cu Cu Cu Cu Cu Cu Cu Cu Cu Cu Cu Cu Cu Cu Cu Cu Cu Cu Cu Cu Cu Cu Cu Cu Cu Cu Cu Cu Cu Cu Cu Cu Cu Cu Cu Cu Cu Cu Cu Cu Cu Cu Cu Cu Cu Cu Cu Cu Cu Cu Cu Cu Cu Cu Cu Cu Cu Cu Cu Cu Cu Cu Cu Cu Cu Cu Cu Cu Cu Cu Cu Cu Cu Cu Cu Cu Br", "lowest_form_A": [[-0.89, 3.9, 0.0], [0.89, 2.36, 1.13], [2.68, 0.77, 1.67], [2.68, 0.77, 23.01], [0.89, 2.36, 23.55], [2.68, 3.9, 0.0], [4.47, 2.36, 1.13], [6.26, 0.77, 1.67], [6.26, 0.77, 23.01], [4.47, 2.36, 23.55], [0.89, 7.9, 0.0], [2.68, 6.36, 1.13], [4.47, 4.77, 1.67], [4.47, 4.77, 23.01], [2.68, 6.36, 23.55], [6.26, 3.9, 0.0], [8.04, 2.36, 1.13], [9.83, 0.77, 1.67], [9.83, 0.77, 23.01], [8.04, 2.36, 23.55], [4.47, 7.9, 0.0], [6.26, 6.36, 1.13], [8.04, 4.77, 1.67], [8.04, 4.77, 23.01], [6.26, 6.36, 23.55], [8.04, 7.9, 0.0], [9.83, 6.36, 1.13], [11.62, 4.77, 1.67], [11.62, 4.77, 23.01], [9.83, 6.36, 23.55], [-0.89, 3.2, 2.56], [0.89, 1.57, 3.4], [0.89, 3.98, 4.16], [-0.89, 2.39, 4.98], [0.89, 0.78, 5.78], [0.89, 3.19, 6.57], [2.66, 1.59, 7.38], [0.9, -0.01, 8.19], [0.89, 2.38, 9.0], [2.66, 0.78, 9.78], [-0.89, 3.21, 10.65], [2.83, -0.09, 12.34], [-0.89, 3.21, 14.04], [2.66, 0.78, 14.9], [0.89, 2.39, 15.69], [0.9, -0.01, 16.5], [2.67, 1.59, 17.3], [0.89, 3.19, 18.12], [0.89, 0.78, 18.91], [-0.89, 2.39, 19.71], [0.89, 3.98, 20.53], [0.89, 1.57, 21.28], [-0.89, 3.2, 22.12], [2.68, 3.2, 2.56], [4.47, 1.57, 3.4], [4.47, 3.98, 4.16], [2.68, 2.38, 4.97], [4.46, 0.78, 5.78], [4.46, 3.18, 6.56], [6.26, 1.58, 7.37], [4.46, -0.01, 8.16], [4.46, 2.39, 8.94], [6.26, 0.76, 9.76], [2.67, 3.22, 10.65], [4.47, 1.61, 11.2], [6.22, 0.06, 12.34], [4.47, 1.61, 13.48], [2.67, 3.22, 14.03], [6.25, 0.76, 14.92], [4.46, 2.4, 15.74], [4.46, -0.01, 16.53], [6.26, 1.59, 17.31], [4.46, 3.18, 18.13], [4.46, 0.78, 18.91], [2.68, 2.39, 19.71], [4.47, 3.98, 20.53], [4.47, 1.57, 21.28], [2.68, 3.21, 22.12], [0.89, 7.2, 2.56], [2.68, 5.56, 3.4], [2.68, 7.98, 4.15], [0.9, 6.39, 4.96], [2.68, 4.78, 5.78], [2.69, 7.18, 6.55], [4.47, 5.57, 7.37], [2.66, 3.98, 8.2], [2.69, 6.41, 8.93], [4.48, 4.75, 9.77], [0.87, 7.18, 10.65], [2.73, 5.64, 11.2], [4.47, 4.03, 12.34], [2.73, 5.64, 13.49], [0.87, 7.18, 14.03], [4.48, 4.75, 14.92], [2.69, 6.42, 15.76], [2.67, 3.98, 16.49], [4.46, 5.57, 17.32], [2.69, 7.19, 18.14], [2.68, 4.78, 18.9], [0.89, 6.39, 19.73], [2.68, 7.98, 20.53], [2.68, 5.56, 21.28], [0.89, 7.2, 22.13], [6.26, 3.21, 2.56], [8.05, 1.57, 3.41], [8.05, 3.98, 4.16], [6.26, 2.39, 4.97], [8.05, 0.79, 5.79], [8.05, 3.18, 6.56], [9.85, 1.58, 7.39], [8.05, -0.02, 8.18], [8.06, 2.39, 8.94], [9.85, 0.76, 9.8], [6.26, 3.19, 10.66], [8.03, 1.59, 11.21], [9.72, -0.06, 12.34], [8.03, 1.59, 13.48], [6.26, 3.19, 14.02], [9.85, 0.76, 14.88], [8.06, 2.39, 15.74], [8.05, -0.02, 16.51], [9.85, 1.58, 17.3], [8.05, 3.18, 18.12], [8.05, 0.79, 18.9], [6.26, 2.39, 19.72], [8.05, 3.98, 20.53], [8.05, 1.57, 21.28], [6.26, 3.2, 22.12], [4.47, 7.2, 2.56], [6.26, 5.56, 3.4], [6.26, 7.98, 4.15], [4.47, 6.38, 4.96], [6.26, 4.78, 5.78], [6.25, 7.18, 6.55], [8.04, 5.58, 7.37], [6.26, 3.98, 8.18], [6.25, 6.4, 8.93], [8.04, 4.75, 9.76], [4.5, 7.21, 10.64], [6.26, 5.6, 11.21], [8.04, 4.03, 12.34], [6.26, 5.6, 13.48], [4.5, 7.21, 14.05], [8.04, 4.75, 14.92], [6.25, 6.4, 15.76], [6.25, 3.98, 16.5], [8.04, 5.58, 17.32], [6.25, 7.18, 18.14], [6.26, 4.78, 18.9], [4.47, 6.38, 19.72], [6.26, 7.98, 20.53], [6.26, 5.56, 21.28], [4.47, 7.2, 22.12], [8.04, 7.2, 2.56], [9.83, 5.56, 3.4], [9.83, 7.99, 4.15], [8.04, 6.38, 4.96], [9.84, 4.78, 5.79], [9.83, 7.19, 6.55], [11.62, 5.59, 7.37], [9.85, 3.98, 8.19], [9.82, 6.41, 8.92], [11.61, 4.79, 9.77], [8.03, 7.21, 10.59], [9.77, 5.64, 11.2], [11.61, 4.44, 12.34], [9.77, 5.63, 13.49], [8.03, 7.21, 14.09], [11.62, 4.79, 14.91], [9.82, 6.41, 15.77], [9.85, 3.98, 16.49], [11.62, 5.59, 17.32], [9.83, 7.19, 18.14], [9.83, 4.78, 18.9], [8.04, 6.38, 19.72], [9.83, 7.99, 20.53], [9.83, 5.56, 21.28], [8.04, 7.2, 22.12], [0.9, 1.83, 12.35]], "top_of_the_easiest_route_A": [[-0.89, 3.9, 0.0], [0.89, 2.36, 1.13], [2.68, 0.77, 1.67], [2.68, 0.77, 23.01], [0.89, 2.36, 23.55], [2.68, 3.9, 0.0], [4.47, 2.36, 1.13], [6.26, 0.77, 1.67], [6.26, 0.77, 23.01], [4.47, 2.36, 23.55], [0.89, 7.9, 0.0], [2.68, 6.36, 1.13], [4.47, 4.77, 1.67], [4.47, 4.77, 23.01], [2.68, 6.36, 23.55], [6.26, 3.9, 0.0], [8.04, 2.36, 1.13], [9.83, 0.77, 1.67], [9.83, 0.77, 23.01], [8.04, 2.36, 23.55], [4.47, 7.9, 0.0], [6.26, 6.36, 1.13], [8.04, 4.77, 1.67], [8.04, 4.77, 23.01], [6.26, 6.36, 23.55], [8.04, 7.9, 0.0], [9.83, 6.36, 1.13], [11.62, 4.77, 1.67], [11.62, 4.77, 23.01], [9.83, 6.36, 23.55], [-0.89, 3.21, 2.56], [0.9, 1.58, 3.4], [0.9, 4.0, 4.16], [-0.89, 2.41, 4.97], [0.89, 0.81, 5.77], [0.89, 3.22, 6.56], [2.68, 1.63, 7.37], [0.9, 0.02, 8.15], [0.88, 2.47, 8.93], [2.78, 0.79, 9.72], [-0.93, 3.4, 10.83], [2.85, -0.12, 12.46], [0.43, 1.92, 13.65], [2.6, 0.77, 14.89], [0.89, 2.35, 15.86], [0.86, -0.06, 16.53], [2.71, 1.51, 17.32], [0.88, 3.14, 18.16], [0.89, 0.74, 18.9], [-0.91, 2.35, 19.73], [0.89, 3.96, 20.54], [0.89, 1.55, 21.28], [-0.9, 3.19, 22.13], [2.68, 3.21, 2.56], [4.48, 1.58, 3.41], [4.47, 4.01, 4.16], [2.69, 2.41, 4.97], [4.49, 0.82, 5.79], [4.48, 3.23, 6.56], [6.28, 1.64, 7.37], [4.51, 0.02, 8.18], [4.48, 2.46, 8.93], [6.26, 0.85, 9.77], [2.74, 3.35, 10.6], [4.48, 1.71, 11.25], [6.32, 0.34, 12.29], [4.47, 1.44, 13.54], [2.7, 3.14, 14.03], [6.4, 0.68, 14.82], [4.48, 2.34, 15.75], [4.52, -0.09, 16.37], [6.24, 1.52, 17.3], [4.47, 3.14, 18.14], [4.48, 0.73, 18.88], [2.68, 2.35, 19.72], [4.47, 3.97, 20.53], [4.47, 1.55, 21.28], [2.68, 3.19, 22.12], [0.89, 7.21, 2.56], [2.68, 5.58, 3.4], [2.68, 8.0, 4.16], [0.89, 6.41, 4.98], [2.67, 4.81, 5.79], [2.67, 7.21, 6.56], [4.48, 5.62, 7.36], [2.66, 4.04, 8.18], [2.67, 6.45, 8.93], [4.48, 4.84, 9.75], [0.84, 7.25, 10.72], [2.73, 5.73, 11.23], [4.48, 4.05, 12.36], [2.78, 5.62, 13.52], [0.57, 6.82, 13.66], [4.48, 4.72, 14.96], [2.66, 6.31, 15.8], [2.7, 3.91, 16.55], [4.47, 5.54, 17.35], [2.66, 7.14, 18.14], [2.67, 4.74, 18.92], [0.87, 6.34, 19.71], [2.67, 7.96, 20.53], [2.68, 5.55, 21.28], [0.89, 7.19, 22.12], [6.26, 3.22, 2.56], [8.04, 1.58, 3.4], [8.05, 4.0, 4.16], [6.26, 2.42, 4.97], [8.05, 0.81, 5.79], [8.07, 3.22, 6.56], [9.83, 1.62, 7.38], [8.03, 0.03, 8.2], [8.08, 2.48, 8.96], [9.79, 0.8, 9.77], [6.24, 3.27, 10.6], [8.04, 1.72, 11.22], [9.61, -0.04, 12.48], [8.32, 1.89, 13.5], [6.22, 3.12, 14.02], [9.68, 0.6, 14.98], [8.01, 2.36, 15.79], [7.98, -0.12, 16.53], [9.79, 1.53, 17.34], [8.03, 3.15, 18.14], [8.01, 0.74, 18.91], [6.25, 2.36, 19.72], [8.04, 3.96, 20.54], [8.03, 1.54, 21.29], [6.25, 3.2, 22.12], [4.47, 7.21, 2.56], [6.27, 5.58, 3.41], [6.27, 8.0, 4.16], [4.47, 6.41, 4.97], [6.28, 4.82, 5.79], [6.28, 7.22, 6.56], [8.08, 5.62, 7.4], [6.29, 4.04, 8.18], [6.3, 6.44, 8.93], [8.09, 4.86, 9.85], [4.49, 7.21, 10.57], [6.24, 5.68, 11.21], [7.82, 4.12, 12.32], [6.17, 5.62, 13.5], [4.43, 7.28, 14.07], [7.92, 4.73, 14.94], [6.23, 6.4, 15.75], [6.23, 3.94, 16.54], [8.04, 5.54, 17.29], [6.28, 7.15, 18.12], [6.26, 4.76, 18.92], [4.47, 6.36, 19.72], [6.26, 7.96, 20.52], [6.26, 5.55, 21.29], [4.47, 7.2, 22.12], [8.05, 7.21, 2.56], [9.84, 5.58, 3.4], [9.84, 8.0, 4.17], [8.06, 6.41, 4.98], [9.84, 4.81, 5.79], [9.85, 7.21, 6.59], [11.6, 5.62, 7.4], [9.84, 4.03, 8.23], [9.83, 6.43, 9.06], [11.58, 4.88, 9.86], [8.11, 7.26, 10.72], [9.79, 5.74, 11.72], [11.77, 4.37, 12.38], [9.78, 3.96, 13.7], [8.39, 6.88, 13.68], [11.7, 4.67, 14.93], [9.84, 6.25, 15.61], [9.8, 3.92, 16.46], [11.59, 5.5, 17.31], [9.8, 7.12, 18.09], [9.81, 4.73, 18.91], [8.04, 6.35, 19.72], [9.82, 7.95, 20.52], [9.83, 5.54, 21.29], [8.04, 7.19, 22.12], [1.02, 1.59, 11.4]]}, "notes_on_the_results": {"doubts": ["For Br in place of Cu, with one Cu vacancy, at the boundary: its highest hop along [001] moves 4 atoms at once, by 7.6 Å in all, in a cell only 8.8 Å wide, so its barrier may depend on that width.", "For Br in place of Cu, with one Cu vacancy, at the boundary: its highest hop along [1-20] moves 7 atoms at once, by 10.7 Å in all, in a cell only 8.8 Å wide, so its barrier may depend on that width.", "For Br as an interstitial, or on a site beside an interstitial Cu atom, at the boundary: in this narrow cell it can travel through its periodic image, by a closed row of displaced atoms or by leaving a part of itself behind, which is no lone defect's route. Such forms, and the hops whose proposed paths do so, were set aside. ", "For Br as an interstitial, or on a site beside an interstitial Cu atom, at the boundary: at its highest point along [1-20] the two sides have sheared by 0.4 Å, which one defect couldn't do to a wide boundary, so that barrier may depend on the cell's width.", "For Br as an interstitial, or on a site beside an interstitial Cu atom, at the boundary: its highest hop along [1-20] moves 4 atoms at once, by 6.9 Å in all, in a cell only 8.8 Å wide, so its barrier may depend on that width."]}, "run_times": ["search for forms and paths on the learned potential PET-MAD, 24 runs (107 to 181 atoms): 1 to 3,303 s each on 8 vCPUs (AMD EPYC, AMD EPYC 9755, Intel Xeon).", "search for forms and paths on the learned potential PET-MAD, 4 runs (179 to 181 atoms): 63 to 4,158 s each on 16 vCPUs (AMD EPYC, AMD EPYC 9755, Intel Xeon).", "force constants on the learned potential PET-MAD, from which DFT's optimiser starts, 24 runs (179 to 181 atoms): 67 to 569 s each on 8 vCPUs (AMD EPYC, AMD EPYC 9755, Intel Xeon).", "r²SCAN relaxations of forms, paths and saddles in the DFT code, 30 runs (179 to 181 atoms): 14 to 168 s each on one H100.", "r²SCAN single point, with a search for lower electronic states, in the DFT code, 26 runs (107 to 181 atoms): 32 to 79 s each on one H100.", "PBEsol stresses of the perfect crystal, for its lattice, in the DFT code (1 atoms): 4 s on 16 vCPUs (AMD EPYC).", "PBEsol single point, with a search for lower electronic states, in the DFT code, 9 runs (179 to 181 atoms): 28 to 38 s each on one H100.", "RPBE stresses of the perfect crystal, for its lattice, in the DFT code (1 atoms): 5 s on 16 vCPUs (AMD EPYC).", "RPBE single point, with a search for lower electronic states, in the DFT code, 9 runs (179 to 181 atoms): 29 to 39 s each on one H100.", "r²SCAN single point, with a search for lower electronic states, in the DFT code, 2 runs (108 to 180 atoms): 371 to 819 s each on 16 vCPUs (AMD EPYC).", "PBEsol single point, with a search for lower electronic states, in the DFT code (180 atoms): 609 s on 16 vCPUs (AMD EPYC).", "RPBE single point, with a search for lower electronic states, in the DFT code (180 atoms): 500 s on 16 vCPUs (AMD EPYC).", "r²SCAN relaxations of forms, paths and saddles in the DFT code, 5 runs (107 to 108 atoms): 136 to 491 s each on 8 vCPUs (AMD EPYC 9755).", "PBEsol single point, with a search for lower electronic states, in the DFT code, 4 runs (107 to 108 atoms): 311 to 722 s each on 8 vCPUs (AMD EPYC, AMD EPYC 9755).", "RPBE single point, with a search for lower electronic states, in the DFT code, 4 runs (107 to 108 atoms): 339 to 756 s each on 8 vCPUs (AMD EPYC, AMD EPYC 9755)."]}